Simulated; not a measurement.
{"formula": "Mg12PdIn3", "space_group": "P4/mmm", "property": "Bader charges", "method": {"name": "r²SCAN, with Bader's analysis of the density", "program": "our DFT code", "known_error": "In our tests on over 100 crystals, our DFT code's and VASP's mean charges of an element differed by 0.01 e in the median, and by about 0.3 e at most, in perchlorates, where our DFT code's match a calculation with all the electrons."}, "notes": ["Sites are numbered by element in the order of the structure's list, and are given only where an element's atoms differ by 0.05 e or more.", "A Bader charge is not an oxidation state: in a salt it's usually smaller, and in an alloy it also counts how the atoms share the space.", "Our own script averages the atoms' charges, and gives any maximum of the density on a bond between two like atoms of a non-metal or metalloid to those atoms.", "Electrons between the atoms, as in an electride, count as an atom's unless the density has a maximum there."], "values": {"mean_charges_e": {"Mg": 1.19, "Pd": -4.67, "In": -3.22}, "charges_of_unlike_sites_e": {"Mg1": 1.22, "Mg2": 1.2, "Mg3": 1.1, "Mg4": 1.32, "Mg5": 1.11, "In1": -3.38, "In2": -3.14}, "mean_basin_volumes_Å3": {"Mg": 10.0, "Pd": 56.7, "In": 53.8}}, "structure": {"cell": {"a": 4.423, "c": 17.302}, "sites": [["Mg", "1a", 0, 0, 0], ["Mg", "1b", 0, 0, 0.5], ["Mg", "2g", 0, 0, 0.2398], ["Mg", "4i", 0, 0.5, 0.1102], ["Mg", "4i", 0, 0.5, 0.3698], ["Pd", "1c", 0.5, 0.5, 0], ["In", "1d", 0.5, 0.5, 0.5], ["In", "2h", 0.5, 0.5, 0.2404]], "relaxed_in": "r²SCAN", "starting_structure": "a calculated one from the Alexandria database"}, "ground_state": {"method": "r²SCAN", "program": "our DFT code", "energy_above_hull_meV_per_atom": 29, "magnetic_order": "none"}, "run_times": {"this_property": ["Our DFT code, r²SCAN single point with Bader charges (16 atoms, 256 k-points): 35 s on 4 vCPUs (AMD EPYC)."]}}